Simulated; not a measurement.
{"formula": "Ru2Sn3", "space_group": "P-4c2", "property": "surface energy and work function", "of": {"face": "(0 0 1)", "terminations": ["Ru, with 2 Sn at 0.40 Å beneath it as cut", "RuSn2, with Ru at 1.26 Å beneath it as cut"]}, "method": {"name": "r²SCAN on a slab", "program": "dft", "known_error": "In our r²SCAN tests, work functions were 0.2 eV too low on average and up to 0.7 (37 faces of 16 crystals), and five elements' mean surface energies within 21% of measurement; compounds' are untested."}, "notes": ["The surface stress is rough: in our test on one face of a metal, it went from 0.8 to 1.9 N/m with the mesh and the thickness.", "The cut breaks 26.1 Ru–Sn (2.58 to 3.37 Å) and 5.2 Sn–Sn (3.15 Å) bonds per nm², for the two new faces together.", "The slab's two sides differ, so its energy and stress are their means, and any pair of numbers is in the order of the terminations.", "The slab is bare and stoichiometric. A learned potential (PET-OMat) chose its cut and starting positions, from which r²SCAN relaxed it, with its middle held. A reconstruction may have been missed, and no other thickness was tried.", "The values leave out spin–orbit coupling."], "caution": "The crystal's structure or ground state is in some doubt; see the notes after the results.", "structure": {"cell": {"a": 6.196, "c": 9.973}, "sites": [["Ru", "2a", 0, 0, 0.25], ["Ru", "2d", 0.5, 0.5, 0], ["Ru", "4i", 0, 0.5, 0.1238], ["Sn", "4e", 0.3205, 0.3205, 0.25], ["Sn", "8j", 0.1582, 0.2782, 0.9159]], "relaxed_in": "r²SCAN", "starting_structure": "a measured one from the Crystallography Open Database", "slab": {"atoms": 40, "thickness_A": 19.9, "surface_cell": {"a": 6.2, "b": 6.2, "gamma": 90.0}}}, "values": {"mean_surface_energy_J_per_m2": 1.68, "work_function_eV": [4.09, 4.54], "mean_tensile_surface_stress_averaged_over_directions_N_per_m": 1.0, "outer_atoms_move_out_from_slab_middle_A": [{"Ru": -0.06}, {"Ru": -0.07, "Sn": 0.1}]}, "ground_state": {"method": "r²SCAN", "program": "dft", "energy_above_hull_meV_per_atom": 0, "magnetic_order": "none"}, "notes_on_the_results": {"notes": ["Another cut of this face gives 1.6 J/m².", "The remaining notes are on the crystal's structure and ground state.", "The ground state's bands, in r²SCAN, touch or overlap only slightly, and that functional can close a real gap.", "Spin–orbit coupling takes the ground state's density of states at the Fermi level from 0.04 to 0.00 per eV per atom."]}, "run_times": {"this_property": ["The learned potential PET-OMat, first guess at the structure, which DFT may not use (20 atoms): 15 s on 4 vCPUs (AMD EPYC).", "The learned potential PET-OMat, screening and relaxations of candidate slabs, 4 runs: from 62 s (at most 112 atoms, 1 face) to 3.1 min (at most 112 atoms, 12 faces) on 16 vCPUs (Intel Xeon), summing to 6.9 min.", "r²SCAN relaxation in a fixed cell, 7 runs (cell with vacuum): from 1.9 min (40 atoms, 24 k-points, 7 steps) to 9.3 min (80 atoms, 12 k-points, 12 steps) on 16 vCPUs (AMD EPYC), summing to 27 min.", "r²SCAN single point, 12 runs: from 36 s (20 atoms, 567 k-points) to 4.3 min (80 atoms, 30 k-points, cell with vacuum) on 16 vCPUs (AMD EPYC), summing to 25 min.", "Together these used 16 vCPU-hours.", "These runs were for 7 cuts of its faces together."]}}